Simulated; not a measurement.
{"series": "Mo–O pairs in conductors", "what_changes": "the host", "about": "These values are gathered from the members' own records, and the series may have further members that aren't given here. A pair of members is compared in the methods that have both. The methods disagree on it if two put it in opposite orders, each by more than any stated margin, and it's otherwise too close to tell if one is within that margin. Signs are counted likewise. A percentage is null where the mean size is within the margin. Agreement between methods doesn't show that they're right.", "quantities": [{"quantity": "the greatest binding energy among the forms calculated, positive where the two attract, in eV", "methods_and_checks": [{"for": ["Al, with Mo (in place of Al) and O (between the sites)"], "about": "Plane-wave PAW DFT in VASP 6.6.1, at 0 K and with no zero-point energy, in one periodic supercell of the ideal crystal. The learned potential PET-MAD proposed starts, and r²SCAN relaxed them. PBEsol and RPBE are single points on those structures, scaled to each one's own volume, and might themselves prefer others. r²SCAN is corrected to a denser k-mesh, on which the other two ran self-consistently. All three share r²SCAN's correction for elastic images. Against five measured pairs of substitutional metals in Cu and Ag, r²SCAN's mean error is 0.03 eV (29%), and it missed our mark on their differences, so close members may be out of order. It binds six measured pairs with interstitial guests in Nb and Ta 8 to 80% too weakly, which met our mark for two interstitials, and missed it for an interstitial with a substitutional guest. Compounds haven't been checked. In three tests in Al and Cu, a larger cell moved r²SCAN's values by 0.001 to 0.08 eV (2 to 60%)."}, {"for": ["Cu, with Mo (in place of Cu) and O (between the sites)", "CuAl₂, with Mo (in place of Al) and O (between the sites)", "Ru, with Mo (in place of Ru) and O (between the sites)"], "about": "Plane-wave PAW DFT in VASP 6.6.1, at 0 K and with no zero-point energy, in one periodic supercell of the ideal crystal. The learned potential PET-MAD proposed starts, and r²SCAN relaxed them. PBEsol and RPBE are single points on those structures, scaled to each one's own volume, and might themselves prefer others. All three share r²SCAN's corrections for a denser k-mesh and for elastic images. Against five measured pairs of substitutional metals in Cu and Ag, r²SCAN's mean error is 0.03 eV (29%), and it missed our mark on their differences, so close members may be out of order. It binds six measured pairs with interstitial guests in Nb and Ta 8 to 80% too weakly, which met our mark for two interstitials, and missed it for an interstitial with a substitutional guest. Compounds haven't been checked. In three tests in Al and Cu, a larger cell moved r²SCAN's values by 0.001 to 0.08 eV (2 to 60%)."}], "members": [{"member": "Al, with Mo (in place of Al) and O (between the sites)", "note": "r²SCAN's are 4.31 Å apart. Its own record lists doubts.", "r²SCAN": 0.051, "PBEsol": 0.047, "RPBE": 0.042}, {"member": "Cu, with Mo (in place of Cu) and O (between the sites)", "note": "r²SCAN's are 1.91 Å apart.", "r²SCAN": 0.687, "PBEsol": 0.73, "RPBE": 0.728}, {"member": "CuAl₂, with Mo (in place of Al) and O (between the sites)", "note": "r²SCAN's are 3.68 Å apart. Its own record lists doubts.", "r²SCAN": 0.259, "PBEsol": 0.192, "RPBE": 0.218}, {"member": "Ru, with Mo (in place of Ru) and O (between the sites)", "note": "r²SCAN's are 1.92 Å apart.", "r²SCAN": 0.496, "PBEsol": 0.483, "RPBE": 0.467}], "agreement": {"margin": 0.02, "all methods": {"on_each_member's_sign": {"agree": 4, "disagree": 0}, "on_each_pair's_order": {"agree": 6, "disagree": 0}}, "PBEsol against r²SCAN": {"on_each_member's_sign": {"agree": 4, "disagree": 0}, "on_each_pair's_order": {"agree": 6, "disagree": 0}, "mean_difference": -0.0103, "mean_absolute_difference_as_percent_of_the_mean_size": 8.5, "mean_absolute_difference_in_changes_between_members_as_percent_of_their_mean_size": 15.8}, "RPBE against r²SCAN": {"on_each_member's_sign": {"agree": 4, "disagree": 0}, "on_each_pair's_order": {"agree": 6, "disagree": 0}, "mean_difference": -0.0095, "mean_absolute_difference_as_percent_of_the_mean_size": 8.0, "mean_absolute_difference_in_changes_between_members_as_percent_of_their_mean_size": 12.4}}}, {"quantity": "the binding energy of the closest form calculated (r²SCAN's lowest of any within 0.15 Å of the least distance), positive where the two attract, in eV", "methods_and_checks": [{"for": ["Al, with Mo (in place of Al) and O (between the sites)"], "about": "Plane-wave PAW DFT in VASP 6.6.1, at 0 K and with no zero-point energy, in one periodic supercell of the ideal crystal. The learned potential PET-MAD proposed starts, and r²SCAN relaxed them. PBEsol and RPBE are single points on those structures, scaled to each one's own volume, and might themselves prefer others. r²SCAN is corrected to a denser k-mesh, on which the other two ran self-consistently. All three share r²SCAN's correction for elastic images. Against five measured pairs of substitutional metals in Cu and Ag, r²SCAN's mean error is 0.03 eV (29%), and it missed our mark on their differences, so close members may be out of order. It binds six measured pairs with interstitial guests in Nb and Ta 8 to 80% too weakly, which met our mark for two interstitials, and missed it for an interstitial with a substitutional guest. Compounds haven't been checked. In three tests in Al and Cu, a larger cell moved r²SCAN's values by 0.001 to 0.08 eV (2 to 60%)."}, {"for": ["Cu, with Mo (in place of Cu) and O (between the sites)", "CuAl₂, with Mo (in place of Al) and O (between the sites)", "Ru, with Mo (in place of Ru) and O (between the sites)"], "about": "Plane-wave PAW DFT in VASP 6.6.1, at 0 K and with no zero-point energy, in one periodic supercell of the ideal crystal. The learned potential PET-MAD proposed starts, and r²SCAN relaxed them. PBEsol and RPBE are single points on those structures, scaled to each one's own volume, and might themselves prefer others. All three share r²SCAN's corrections for a denser k-mesh and for elastic images. Against five measured pairs of substitutional metals in Cu and Ag, r²SCAN's mean error is 0.03 eV (29%), and it missed our mark on their differences, so close members may be out of order. It binds six measured pairs with interstitial guests in Nb and Ta 8 to 80% too weakly, which met our mark for two interstitials, and missed it for an interstitial with a substitutional guest. Compounds haven't been checked. In three tests in Al and Cu, a larger cell moved r²SCAN's values by 0.001 to 0.08 eV (2 to 60%)."}], "members": [{"member": "Al, with Mo (in place of Al) and O (between the sites)", "note": "r²SCAN's are 2.19 Å apart. Its own record lists doubts.", "r²SCAN": -0.706, "PBEsol": -0.67, "RPBE": -0.657}, {"member": "Cu, with Mo (in place of Cu) and O (between the sites)", "note": "r²SCAN's are 1.91 Å apart.", "r²SCAN": 0.687, "PBEsol": 0.73, "RPBE": 0.728}, {"member": "CuAl₂, with Mo (in place of Al) and O (between the sites)", "note": "r²SCAN's are 2.24 Å apart. Its own record lists doubts.", "r²SCAN": -0.744, "PBEsol": -0.592, "RPBE": -0.597}, {"member": "Ru, with Mo (in place of Ru) and O (between the sites)", "note": "r²SCAN's are 1.92 Å apart.", "r²SCAN": 0.496, "PBEsol": 0.483, "RPBE": 0.467}], "agreement": {"margin": 0.02, "all methods": {"on_each_member's_sign": {"agree": 4, "disagree": 0}, "on_each_pair's_order": {"agree": 5, "disagree": 1}}, "PBEsol against r²SCAN": {"on_each_member's_sign": {"agree": 4, "disagree": 0}, "on_each_pair's_order": {"agree": 5, "disagree": 1}, "mean_difference": 0.0545, "mean_absolute_difference_as_percent_of_the_mean_size": 9.3, "mean_absolute_difference_in_changes_between_members_as_percent_of_their_mean_size": 9.1}, "RPBE against r²SCAN": {"on_each_member's_sign": {"agree": 4, "disagree": 0}, "on_each_pair's_order": {"agree": 5, "disagree": 1}, "mean_difference": 0.052, "mean_absolute_difference_as_percent_of_the_mean_size": 10.1, "mean_absolute_difference_in_changes_between_members_as_percent_of_their_mean_size": 9.8}}}]}